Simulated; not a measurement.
{"film": "amorphous InGaZnO₄ (cooled at 3 K/ps)", "defect": "one added H", "method": "Plane-wave PAW DFT in VASP 6.6.1, with the potentials In_d, Ga_d_GW, Zn, O and H, at 450 eV, in a periodic amorphous cell of about 72 metal atoms, made self-consistent at the one k-point (¼, ¼, ¼). Each run begins with a rough one in PBEsol, which in a charged cell gives a BRMIX warning, as it starts from neutral atoms. Every run is a single point at a structure that r²SCAN relaxed in our DFT code, in a cell that a learned potential had quenched. A defect's structure is a minimum from a search about one site. It needn't be the lowest there, nor its charge the stable one. The cell has one defect for about 100 O, and a uniform background cancels any charge. Its O are matched to the perfect film's by the least movement, which also names any vacant site, and a distance from the defect is from the nearest of that site and its H. r²SCAN and LAK are meta-GGAs, and HSE06 is a screened hybrid. A shift is a core electron's binding energy, as XPS sees it, less its element's mean in the perfect cell. An initial-state shift has no hole, and is that of the depth of r²SCAN's 1s level, for the metals too. A shift with the hole comes from the cost in total energy of taking an electron from one atom's O 1s, In 3d, Ga 2p or Zn 2p shell and out of the cell, while the valence electrons relax, without spin, and the atoms and the other core electrons are held. That cost less the 1s level's depth is set against its mean over eight O, or two atoms of that metal, drawn at random from the perfect cell, and the difference is added to the initial-state shift. A defect's cell is aligned with the perfect one on the levels of the half of the atoms that lie furthest from the defect. The atoms described are any hydroxyl's O, the nearest metal to any H on metal and, where electrons are trapped, the nearby metal or pair of metals whose spheres gain most s electrons in r²SCAN. Beside an H, those must also match the metals that hold the electrons in our DFT code. If that leaves no O or no metal, the most changed one is added, which is that within 4 Å whose 1s level the defect moves most, up or down. In, Ga and Zn count as bonded to O within 2.65, 2.35 and 2.5 Å, and to H within 2.45, 2.2 and 2.25, and H to O within 1.3.", "film's_making": "The film is modelled by 8 cubic, periodic and stoichiometric cells of 168 atoms, with no surface and no hydrogen of their own. A learned potential cooled each from a melt, at 3 K/ps from 1,900 to 700 K, at no pressure. r²SCAN relaxed the cells to zero pressure, though a cube keeps a shear stress of about 1 GPa, and aged them: it put a vacancy (neutral, and +2) or a proton at each O, or a hydride beside each metal atom, relaxed, undid that and relaxed again, and kept any form that was over 0.04 eV lower with no O–O or metal–metal bond. A wider search can still find lower ones. A sputtered or ALD film isn't made so, and its structure may differ.", "known_errors": "An initial-state shift can have the wrong sign beside a defect: in our first 450 or so defects, r²SCAN's hole added 0.4 to 1.0 eV at a hydroxyl, and took 0.3 to 1.0 eV from a metal with trapped electrons, 0.2 ± 0.1 from a hydride's metal and 0.1 ± 0.2 from an O beside a vacancy. Beside a charged defect that was alone, with no free carriers, the shifts would be roughly 0.2 eV higher for each positive charge and lower for each negative one, which can be 100% of them, and that isn't added. The few drawn atoms leave the zero of the shifts with a hole unsure by about 0.04 eV, or 8% of a shift of 0.5 eV. In five defects' cells, a cutoff of 600 eV or four k-points moved r²SCAN's shifts by at most 0.01 eV, or 2% of their mean size. Between gases, such shifts were within about 5% of those of PySCF with all electrons, though each metal had only two or three gases. No larger cell was tried, and no second code has repeated a film.", "lab_check": "Against hydroxyls' measured O 1s shifts in eight crystalline hydroxides and oxyhydroxides, r²SCAN's were 14% (0.16 eV) off on average, mostly too small, which passes our bar of 25%. LAK's and HSE06's were 12% off. In amorphous InGaZnO₄, ZnGa₂O₄ and ZnAl₂O₄, seven separations of O 1s from a metal's line, less the same in that metal's own oxide, were 92% (0.23 eV) off in r²SCAN, which misses that bar, though the sources themselves scatter by 0.1 to 0.3 eV. The shifts of metal–metal bonds in GaSe and InSe had the right sign and were 33% too small, but are too few for a test. No shift at a vacancy or a hydride was checked.", "series": "XPS shifts: added H atoms in amorphous InGaZnO₄ (cooled at 3 K/ps)", "cell": {"name": "cell 3, site 111", "atoms_with_no_defect": "In24 Ga24 Zn24 O96", "side_Å": 12.85, "film's_density_g/cm³": 5.88}, "charge": "−1", "hydrogen_is": "H on metal", "atoms_within_4_Å_of_the_defect_or_described_below,_by_their_numbers_in_this_cell,_xyz_in_Å": "H 168: 0.00 0.00 0.00; In 10: -1.22 -0.02 1.33; Zn 55: -0.75 1.07 -1.42; Zn 48: 1.50 -1.29 0.75; O 104: 2.06 -0.01 -0.67; Zn 63: 1.60 1.56 0.43; O 76: -2.34 0.21 -0.64; O 111: 0.11 2.57 -0.25; O 73: 0.77 -2.40 -0.89; O 124: 0.40 -1.02 2.44; O 153: -0.53 1.69 2.47; O 135: -0.06 0.17 -3.05; In 7: 1.63 -1.13 -2.45; O 144: -1.78 -2.38 1.25; O 83: 2.22 0.98 2.13; Ga 44: 0.78 0.68 3.39; In 5: -0.97 -3.40 -0.42; Ga 24: -2.90 -1.12 -1.77; O 117: -3.12 0.01 2.05; Zn 53: -0.17 3.40 1.74; O 142: -1.93 -2.66 -2.11; O 136: -1.54 2.70 -2.41; Zn 51: -0.67 -2.61 2.93", "about_this_form": ["This form came from a search for H on metal, which usually isn't the lowest at this charge: in r²SCAN a hydroxyl beside a metal–metal bond is often lower.", "The film doesn't go back once this defect is undone, so its changes include a lasting rearrangement."], "atoms": [{"line": "O 1s of atom 144", "is": "the most changed O within 4 Å", "neighbours_(and_how_many_O_each_metal_has)": "Zn at 2.03 Å (4 O), In at 2.12 Å (6 O), In at 2.26 Å (6 O), In at 2.42 Å (5 O)", "from_the_defect_Å": 3.22, "in_the_perfect_film": "Zn at 1.94 Å (4 O), In at 2.09 Å (6 O), In at 2.10 Å (5 O)", "moved_from_there_Å": 0.37, "initial-state_shift_in_r²SCAN_eV": 0.13, "of_which_the_change_from_the_perfect_film_eV": 0.56, "shift_with_the_hole_eV": {"r²SCAN": -0.22, "LAK": -0.19, "HSE06": -0.23}}, {"line": "In 3d of atom 10", "is": "the nearest metal to an H on metal", "neighbours": "O at 2.03, 2.17, 2.20, 2.28 and 2.42 Å; H at 1.80 Å; nearest metal Ga at 2.96 Å", "from_the_defect_Å": 1.8, "in_the_perfect_film": "O at 2.05, 2.09, 2.16, 2.30, 2.36 and 2.42 Å; nearest metal Zn at 3.00 Å", "moved_from_there_Å": 1.07, "initial-state_shift_in_r²SCAN_eV": -0.18, "of_which_the_change_from_the_perfect_film_eV": -0.14, "shift_with_the_hole_eV": {"r²SCAN": -0.35, "LAK": -0.35, "HSE06": -0.37}}], "other_atoms_within_4_Å": {"columns": "the atom (and its neighbours), its distance from the defect in Å, its initial-state shift in r²SCAN, and the change in that from the perfect film, in eV", "rows": ["Zn 55 (4 O and 1 H, was 4 O) 1.94 0.36 0.39", "Zn 48 (4 O and 1 H, was 4 O) 2.12 0.29 0.23", "O 104 (In2Zn2) 2.17 -0.24 -0.12", "Zn 63 (4 O) 2.27 0.00 -0.13", "O 76 (In2GaZn, was InGaZn) 2.44 -0.12 0.13", "O 111 (GaZn3, was InGaZn2) 2.59 0.11 -0.13", "O 73 (In3Zn) 2.67 -0.13 0.10", "O 124 (InGaZn2) 2.67 -0.05 -0.02", "O 153 (InGaZn) 3.04 -0.64 -0.35", "O 135 (InGaZn2) 3.05 0.45 0.07", "In 7 (6 O) 3.15 -0.18 0.08", "O 83 (InGaZn) 3.23 -0.51 0.02", "Ga 44 (5 O) 3.55 -0.40 -0.01", "In 5 (6 O) 3.56 0.01 0.24", "Ga 24 (4 O) 3.58 0.14 0.12", "O 117 (In3) 3.73 -0.48 0.09", "Zn 53 (4 O) 3.82 0.28 0.09", "O 142 (InGaZn) 3.90 0.26 0.27", "O 136 (InGa2Zn) 3.93 0.35 0.23", "Zn 51 (4 O) 3.98 0.20 0.22"]}, "initial-state_shifts_in_r²SCAN_of_the_cell's_96_O": {"mean_change_from_the_perfect_film_of_the_12_within_4_Å_eV": 0.07, "greatest_eV": {"here": 0.81, "at_the_same_sites_in_the_perfect_film": 1.07}, "number_over_+0.8_eV": {"here": 1, "at_the_same_sites_in_the_perfect_film": 1}}, "rough_addition_to_the_shifts_beside_the_defect_if_it_were_alone,_with_no_background_or_free_carriers,_as_a_point_charge_in_the_film's_calculated_static_permittivity_eV": -0.2, "mean_seconds_for_one_hole_on_16_vCPUs,_with_the_last_two_starting_from_r²SCAN's_orbitals": {"the start in PBEsol": 219, "r²SCAN": 347, "LAK": 425, "HSE06": 2525}, "run_times": ["r²SCAN ground state, with core levels and field gradients, in VASP, 2 runs (168 to 169 atoms): 649 to 847 s each on 16 vCPUs (AMD EPYC, Intel Xeon).", "single points with a core hole in r²SCAN, then LAK, then HSE06, in VASP, 2 runs (169 atoms): 2,773 to 4,261 s each on 16 vCPUs (AMD EPYC, Intel Xeon).", "LAK ground state, with core levels and field gradients, in VASP (169 atoms): 671 s on 16 vCPUs (Intel Xeon).", "HSE06 ground state, with core levels and field gradients, in VASP (169 atoms): 3,325 s on 16 vCPUs (AMD EPYC)."]}